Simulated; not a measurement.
{"formula": "ZnSc2S4", "space_group": "Fd-3m", "property": "point defect", "of": {"defect": "Zn vacancy"}, "method": {"name": "r²SCAN supercell at one k-point, searched from several starting structures in PBEsol, corrected for its size, and set against HSE06's band edges", "program": "VASP 6.6.1, with our DFT code for the band edges and the permittivity, and pydefect 0.10.1 for the correction", "known_error": "This sort of defect wasn't checked systematically, but donors' levels deeper than 0.1 eV were 0.4 eV from measured ones on average, and anion vacancies' 0.6 eV; formation energies were 0.5 eV off for Schottky and Frenkel pairs, nearly all in halides, and a like calculation of neutral oxygen vacancies was 0.8 eV off."}, "notes": ["At a charge of 0 or above, the vacancy's holes can bond the anions around it in many ways. So further starting structures brought those anions together, or moved one towards the empty site. The most promising new structures, if any, were also relaxed in r²SCAN, and count where it finds them clearly lower. A still lower one isn't ruled out.", "Only the nearest neighbours are listed, so longer bonds may be left out."], "caution": "The crystal's structure or ground state is in some doubt; see the notes after the results.", "structure": {"origin_choice": 2, "cell": {"a": 10.491}, "sites": [["Zn", "8a", 0.125, 0.125, 0.125], ["Sc", "16d", 0.5, 0.5, 0.5], ["S", "32e", 0.2545, 0.2545, 0.2545]], "relaxed_in": "r²SCAN", "starting_structure": "a calculated one from the Materials Project"}, "values": {"host_band_gap_eV": 1.57, "stable_charges": [2, -2], "transition_levels": [{"charges": "+2/-2", "above_valence_band_eV": 0.4, "below_conduction_band_eV": 1.17}], "formation_energy_with_fermi_level_at_valence_band_top_eV": {"+4": 1.7, "+3": 1.61, "+2": 1.46, "+1": 2.55, "-2": 3.06}, "formation_energy_with_fermi_level_in_mid_gap_eV": 1.49, "growth_for_these_energies": {"favours_the_defect": "most", "chemical_potentials_from_elements_at_0_K_eV": {"Zn": -1.96}, "in_equilibrium_with": ["elemental S", "solid ZnS from the Materials Project"]}, "opposite_growth": {"chemical_potentials_from_elements_at_0_K_eV": {"Zn": -0.05}, "in_equilibrium_with": ["solid Sc₂S₃ from the Materials Project", "solid ZnS from the Materials Project", "solid Sc₃S₄ (structure by analogy)"], "adds_to_formation_energy_eV": 1.92}}, "ground_state": {"method": "r²SCAN", "program": "our DFT code", "energy_above_hull_meV_per_atom": 3, "magnetic_order": "none"}, "notes_on_the_results": {"notes": ["Charges from +4 to −2 were calculated, in a supercell of 56 atoms whose images lie 10.5 Å apart. There, at one mean-value k-point, away from Γ, VASP relaxed 25 defect structures with PBEsol, and then, with r²SCAN, the best at each charge that the defect held. A relaxation stops, often at its first step in the second functional, once it is predicted to gain under 4 meV more in the first or 8 meV in the second, and that gain is counted. One that runs out of steps may have up to 50 meV left. The size correction (after Kumagai and Oba) uses a static permittivity of 15.4.", "Aligned by the mean electrostatic potential, HSE06's valence-band top lies 0.35 eV below r²SCAN's, and its conduction-band bottom 0.28 eV above r²SCAN's, whose gap is 0.94 eV with the supercell's settings. Unless it is said below, a deep level stays put while those edges move, so its depth changes by that edge's shift.", "The level (+2/−2) takes more than one electron at once (negative U), and there the charge +1 lies 0.69 eV higher, 0 lies 0.55 eV higher by a hydrogen-like estimate and −1 lies 0.20 eV higher by a hydrogen-like estimate.", "At a charge of −2, its 4 nearest S (at first 2.35 Å away) move about 0.05 Å outwards. At a charge of +2, one S atom nearby moves 2.2 Å, into the empty site, and then has 2 S at 2.08 Å.", "At a charge of +4 it or the atoms near it can rearrange, but the best such structure that was found misses being stable by 0.24 eV where it comes nearest: one S atom nearby moves 1.9 Å towards the site, and then has 2 S at 1.96 to 2.09 Å, while one other S atom moves 1.9 Å towards the site, and 4 atoms have between them formed 3 S–S bonds of 1.96 to 2.09 Å.", "These energies put the crystal 3 meV per atom above its competing phases of other formulas, which is within the functional's error, so it is taken as level with them, which narrows the chemical potentials' range or fixes them.", "With the Fermi level less than 0.04 eV below the conduction-band bottom its energy is below zero, so it would form until it had pushed the Fermi level back.", "The remaining notes are on the crystal's structure and ground state.", "Learned potentials relaxed some other structures of this formula and put them higher, and DFT didn't calculate them, so one may still be lower.", "At its size, the gap in r²SCAN is typically 20 to 40% too narrow, by our tests, and can be under half the real one."]}, "run_times": {"this_property": ["Our DFT code, r²SCAN single point (14 atoms, 3×3×3 k-mesh): 7 s on 4 vCPUs (AMD EPYC).", "Our DFT code, HSE06 single point (14 atoms, 4×4×4 k-mesh): 33 s on 16 vCPUs (AMD EPYC).", "Our DFT code, r²SCAN single point with band energies (14 atoms, 4×4×4 k-mesh, bands at 4 k-points): 10 s on 4 vCPUs (AMD EPYC).", "Our DFT code, r²SCAN DFPT Γ-point phonons, permittivity and Born charges with their ground state (14 atoms, 5×5×5 k-mesh, further k-points of its own for the field's response): 49 s on 16 vCPUs (AMD EPYC).", "pydefect, finite-size charge corrections, 28 runs: 2 to 5 s each on 4 vCPUs, summing to 66 s.", "Its runs, timed or not, include those on the perfect crystal, and any on an element, but not those behind its hull of competing phases."]}}